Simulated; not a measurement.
{"formula": "Sr2In2O5", "space_group": "C2/m", "property": "point defect", "of": {"defect": "F on O's site", "site": ["O", "2a", 0, 0, 0]}, "method": {"name": "r²SCAN supercell at one k-point, searched from several starting structures in PBEsol, corrected for its size, and set against HSE06's band edges", "program": "VASP 6.6.1, with our DFT code for the band edges and the permittivity, and pydefect 0.10.1 for the correction"}, "notes": ["Charges from +1 to −1 were calculated, in a supercell of 72 atoms whose images lie 10.6 Å apart. There, at one mean-value k-point, away from Γ, VASP relaxed twelve defect structures with PBEsol, and then, with r²SCAN, the best at each charge that the defect held. A relaxation stops, often at its first step in the second functional, once it is predicted to gain under 4 meV more in the first or 8 meV in the second, and that gain is counted. One that runs out of steps may have up to 50 meV left. The size correction (after Kumagai and Oba) uses a static permittivity of 10.8 to 18.6 by axis. Of three sites it is on the one that is lowest at a charge of +1, by 0.45 and 0.65 eV in PBEsol. Its other charges were started only there, and on another site its levels may differ.", "The remaining notes are on the crystal's structure and ground state.", "The gap of an oxide of Zn, Cd, In or tetravalent Sn in r²SCAN is often half the real one."], "caution": "Some of these results are doubtful; see the notes after them.", "values": {"host_band_gap_eV": 3.03, "stable_charges": [1, 0], "transition_levels": [{"charges": "+1/0", "above_valence_band_eV": 3.01, "below_conduction_band_eV": 0.02, "kind": "shallow donor"}], "formation_energy_with_fermi_level_at_valence_band_top_eV": {"+1": -2.18, "0": 0.83}, "formation_energy_with_fermi_level_in_mid_gap_eV": -0.66, "growth_for_these_energies": {"favours_the_defect": "most", "chemical_potentials_from_elements_at_0_K_eV": {"F": -5.01, "O": -3.25}, "in_equilibrium_with": ["the phases into which the crystal would decompose, in its place", "elemental In", "solid SrO from the Materials Project", "solid SrIn₂O₄ from the Materials Project", "solid SrF₂ from the Materials Project"]}}, "structure": {"cell": {"a": 11.621, "b": 4.124, "c": 6.694, "beta": 123.84}, "sites": [["Sr", "4i", 0.3756, 0, 0.7252], ["In", "4i", 0.1117, 0, 0.8079], ["O", "2a", 0, 0, 0], ["O", "4i", 0.122, 0, 0.4998], ["O", "4i", 0.3497, 0, 0.0836]], "relaxed_in": "r²SCAN", "starting_structure": "a calculated one from the Alexandria database"}, "ground_state": {"method": "r²SCAN", "program": "our DFT code", "energy_above_hull_meV_per_atom": 87, "magnetic_order": "none"}, "notes_on_the_results": {"notes": ["Aligned by the mean electrostatic potential, HSE06's valence-band top lies 0.64 eV below r²SCAN's, and its conduction-band bottom 0.17 eV above r²SCAN's, whose gap is 2.22 eV with the supercell's settings. Unless it is said below, a deep level stays put while those edges move, so its depth changes by that edge's shift.", "The level (+1/0) is shallow: no deeper state of its electron was found by a search that began in PBEsol, and a hydrogen-like model with a calculated band mass of 0.3 free-electron masses binds it by roughly 0.022 eV.", "At a charge of +1, it has 2 In at 2.42 Å, 4 Sr at 2.67 Å and 6 O at 2.75 to 2.87 Å, where O had 2 In at 2.28 Å, 4 Sr at 2.60 Å and 6 O at 2.81 to 2.95 Å.", "These energies put the crystal 87 meV per atom above its competing phases of other formulas, so it is taken as level with them, which narrows the chemical potentials' range or fixes them.", "At a charge of −1 the extra electrons spread widely from each of the search's usual starting structures that settled in PBEsol, whose conduction band lies too low. So four distorted starting structures were relaxed again at a k-point where that band lies 0.81 eV higher. None gave a settled structure with those electrons localised in the gap. A DX centre isn't ruled out.", "F₂ and O₂ are taken as no richer than at 1000 K and 1 bar, and all else is at 0 K. With the Fermi level less than 2.18 eV above the valence-band top its energy is below zero, so it would form until it had pushed the Fermi level back. No growth is in equilibrium with so unstable a crystal. Its own atoms' chemical potentials are on average 0.09 eV higher than those that are used, and one element's may be many times that, which would shift the formation energies, but not the levels.", "Only the nearest neighbours are listed, so longer bonds may be left out. HSE06 often makes so wide a gap too narrow, by a few tenths of an eV or, in the widest, by over 2 eV, so levels may lie further from one edge or both than is given, and one just inside the true gap may be missed. The edges' error also passes into the formation energies of charged states, and of those with a shallow or localised carrier.", "The remaining notes are on the crystal's structure and ground state.", "Another structure of this formula, a measured one (COD 2002271) in space group Ima2, lies 41 meV per atom below the crystal."], "on_the_method": {"known_error": "Twenty donors' levels were 0.15 eV from measured ones on average, but the seven deeper than 0.1 eV were 0.4 off and the worst 1.4; formation energies were 0.5 eV off for Schottky and Frenkel pairs, nearly all in halides, and a like calculation of neutral oxygen vacancies was 0.8 eV off."}}, "run_times": {"this_property": ["Our DFT code, r²SCAN single point (9 atoms, 72 k-points): 4 s on 4 vCPUs (AMD EPYC).", "Our DFT code, HSE06 single point with band energies (9 atoms, 72 k-points, bands at 3 k-points): 80 s on 16 vCPUs (Intel Xeon).", "Our DFT code, r²SCAN single point with band energies (9 atoms, 135 k-points, bands at 4 k-points): 4 s on 4 vCPUs (AMD EPYC).", "Our DFT code, r²SCAN DFPT Γ-point phonons, permittivity and Born charges with their ground state (9 atoms, 120 k-points, further k-points of its own for the field's response): 32 s on 16 vCPUs (AMD EPYC).", "pydefect, finite-size charge corrections, 12 runs: 2 to 3 s each on 4 vCPUs (AMD EPYC), summing to 28 s.", "Its runs, timed or not, include those on the perfect crystal, and any on an element, but not those behind its hull of competing phases."]}}